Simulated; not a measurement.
{"formula": "Ca3Ag2Al9", "space_group": "Immm", "property": "electric field gradients and quadrupole couplings", "method": {"name": "r²SCAN", "program": "dft", "known_error": "In our tests on 74 crystals, 83 quadrupole couplings of various elements lay typically 10% from the measured ones, and within 25% four times in five, though small ones can be far off."}, "notes": ["The gradients are for atoms at rest. Vzz is the tensor's principal value of largest size. A coupling is the size of eQVzz/h, for the isotope's tabulated quadrupole moment Q (Stone, IAEA, INDC(NDS)-0833, 2021). A site's number counts its element's sites in the structure's order."], "caution": "Some of these results are doubtful; see the notes after them.", "values": {"sites": {"Ca1": {"Vzz_1e21_V_per_m2": -1.36, "asymmetry": 0.41, "isotope": "43Ca", "quadrupole_coupling_size_MHz": 1.34, "highest_NQR_line_MHz": 0.282}, "Ca2": {"Vzz_1e21_V_per_m2": 0.65, "asymmetry": 0.25, "isotope": "43Ca", "quadrupole_coupling_size_MHz": 0.638, "highest_NQR_line_MHz": 0.136}, "Ag": {"Vzz_1e21_V_per_m2": 2.53, "asymmetry": 1.0}, "Al1": {"Vzz_1e21_V_per_m2": -0.42, "asymmetry": 0.83, "Vzz_axis": "along c", "isotope": "27Al", "quadrupole_coupling_size_MHz": 1.5, "highest_NQR_line_MHz": 0.408}, "Al2": {"Vzz_1e21_V_per_m2": 1.79, "asymmetry": 0.84, "Vzz_axis": "at 79° to its shortest bond (to Al)", "isotope": "27Al", "quadrupole_coupling_size_MHz": 6.34, "highest_NQR_line_MHz": 1.72}, "Al3": {"Vzz_1e21_V_per_m2": 0.71, "asymmetry": 0.46, "Vzz_axis": "towards a neighbouring Al", "isotope": "27Al", "quadrupole_coupling_size_MHz": 2.53, "highest_NQR_line_MHz": 0.731}}}, "structure": {"cell": {"a": 4.431, "b": 9.861, "c": 12.829}, "sites": [["Ca", "2a", 0, 0, 0], ["Ca", "4i", 0, 0, 0.2969], ["Ag", "4h", 0, 0.184, 0.5], ["Al", "2d", 0.5, 0, 0.5], ["Al", "8l", 0, 0.2817, 0.1409], ["Al", "8l", 0, 0.3656, 0.3451]], "relaxed_in": "r²SCAN", "starting_structure": "a calculated one from the Alexandria database"}, "ground_state": {"method": "r²SCAN", "program": "dft", "energy_above_hull_meV_per_atom": 22, "magnetic_order": "none"}, "notes_on_the_results": {"notes": ["At Al1, a coarser mesh of k-points changes the gradient by 7%.", "By Löwdin's projections, Al1's p orbital along the axis of Vzz holds 0.80 electrons, and the two across it 0.85 each on average; Al2's p orbital along the axis of Vzz holds 0.69 electrons, and the two across it 0.81 each on average; Al3's p orbital along the axis of Vzz holds 0.79 electrons, and the two across it 0.81 each on average. These counts move charge from anions to cations, so they compare only between sites with like neighbours, and to about 0.03 electron. In our tests an imbalance of under 0.2 electron followed the gradient poorly.", "At Ca1, Ca2 and Ag, a coarser mesh of k-points may change the gradient by up to a quarter, or by 0.04 × 10²¹ V/m² where it is small.", "Where the asymmetry is near 1, Vzz's sign and axis say little."]}, "run_times": {"this_property": ["r²SCAN single point with electric field gradients, 2 runs (14 atoms): 7 s (324 k-points) and 11 s (675 k-points) on 16 vCPUs (AMD EPYC).", "r²SCAN single point (14 atoms, 324 k-points): 11 s on 16 vCPUs (AMD EPYC).", "Together these used 7.7 vCPU-minutes."]}}